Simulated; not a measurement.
{"formula": "MgO", "space_group": "Fm-3m", "property": "point defect", "of": {"defect": "O vacancy"}, "method": {"name": "DD-RSH-CAM supercell at one k-point, with the atoms relaxed from where r²SCAN left them after a search in PBEsol, and corrected for its size, with r²SCAN's changes of energy in a larger supercell of 160 atoms", "program": "VASP 6.6.1, with our DFT code for the band gap and the permittivities, and pydefect 0.10.1 for the correction", "known_error": "Seven anion vacancies' levels were 0.2 eV from measured ones on average; those tests had no larger supercell and no relaxation in the hybrid."}, "notes": ["Charges from +2 to 0 were calculated, in a supercell of 78 atoms whose images lie 9.9 Å apart. There, at one mean-value k-point, away from Γ, VASP relaxed five defect structures with PBEsol, and then, with r²SCAN, the best at each charge that the defect held. A relaxation stops, often at its first step in the second functional, once it is predicted to gain under 4 meV more in the first or 8 meV in the second, and that gain is counted. One that runs out of steps may have up to 50 meV left. The size correction (after Kumagai and Oba) uses a static permittivity of 9.8.", "In our tests on nine oxides of Zn, Cd or main-group metals, DD-RSH-CAM's gap was always wider than the measured one, by 0.7 eV on average. So this gap may be too wide, and levels may lie nearer one edge or both than is given.", "The remaining notes are on the crystal's structure and ground state.", "The gap in r²SCAN is typically 20 to 30% too narrow, by our tests."], "caution": "Some of these results are doubtful; see the notes after them.", "values": {"host_band_gap_eV": 8.57, "stable_charges": [2, 1, 0], "further_charges_may_be_stable": true, "transition_levels": [{"charges": "+2/+1", "above_valence_band_eV": 3.93, "below_conduction_band_eV": 4.64}, {"charges": "+1/0", "above_valence_band_eV": 5.19, "below_conduction_band_eV": 3.38}], "capture_of_a_carrier": {"charge_before": 2, "captures": "electron", "zero_phonon_line_eV": 4.64, "relaxation_energy_eV": 1.31, "mean_phonon_energy_meV": 70, "huang_rhys_factor": 18.6, "classical_barrier_to_nonradiative_capture_eV": 2.12, "emission_peak_if_radiative_eV": 3.33, "emission_width_at_300_K_eV": 0.76}}, "structure": {"cell": {"a": 4.204}, "sites": [["Mg", "4a", 0, 0, 0], ["O", "4b", 0.5, 0.5, 0.5]], "relaxed_in": "r²SCAN", "starting_structure": "a measured one from the Crystallography Open Database"}, "ground_state": {"method": "r²SCAN", "program": "our DFT code", "energy_above_hull_meV_per_atom": 0, "magnetic_order": "none"}, "notes_on_the_results": {"notes": ["VASP then relaxed the perfect cell and three of the defect's structures in DD-RSH-CAM, on the same lattice. The perfect cell's atoms hardly moved. The valence-band top is the perfect cell's highest level, moved by r²SCAN's step from its k-point to the true top, and the gap of 8.6 eV is DD-RSH-CAM's by our DFT code. DD-RSH-CAM's share of exact exchange falls from 100% at short range to 33% at long range, which is the inverse of the crystal's electronic permittivity, and is half way between at 0.3 Å.", "With r²SCAN, VASP also relaxed the states that are stable or nearly so in a larger supercell, of 160 atoms whose images lie 12.6 Å apart, and corrected them likewise. That changed their energies by +0.03 eV at +2, +0.01 eV at +1 and +0.01 eV at 0. DD-RSH-CAM wasn't run in that cell, and its energies at those charges are given the same changes.", "As the Fermi level rises through the gap, the defect's charge goes from +2 to +1, then 0. (+2/+1) lies 3.93 eV above the valence-band top and 4.64 eV below the conduction-band bottom. (+1/0) lies 5.19 eV above the valence-band top and 3.38 eV below the conduction-band bottom. No negative state was found to be stable in the gap.", "Counting from the valence-band top, the study from r²SCAN's energies, in HSE06's gap of 6.5 eV, has (+2/+1) at 2.58 eV; (+1/0) at 3.92 eV. That puts (+2/+1) 3.96 eV and (+1/0) 2.63 eV below HSE06's conduction-band bottom.", "At a charge of +2, its 6 nearest Mg (at first 2.10 Å away) move about 0.2 Å outwards. At a charge of +1, with one unpaired electron, its 6 nearest Mg (at first 2.10 Å away) move about 0.1 Å outwards. At a charge of 0, its 6 nearest Mg (at first 2.10 Å away) move about 0.05 Å outwards.", "The defect's own relaxation in DD-RSH-CAM gained 0.01 eV at +2, 0.02 eV at +1 and 0.01 eV at 0.", "At a charge of +2 the defect can capture an electron from the conduction-band bottom, which frees 4.64 eV. The atoms then move, by 1.4 amu^½ Å in mass-weighted distance, and give 1.31 eV to phonons, so the emission peaks at 3.33 eV. Of that relaxation, 0.49 eV is the correction for the cell's size, mostly for the ions' polarisation beyond it. The motion and its forces are only those within the cell. By the forces that set off that motion, the phonons' mean energy is 70 meV, and so the Huang–Rhys factor is 19. That makes the band 0.71 eV wide at half its height in the cold, and 0.76 eV at 300 K. The two states' parabolas cross 2.1 eV up, which is the classical barrier to capture without light. Any error in DD-RSH-CAM's gap passes into these energies. Stiff modes rule the phonons' mean energy, so the Huang–Rhys factor is a lower bound. This hybrid's light wasn't checked against measurement.", "No run was made at a negative charge, since the search stops where PBEsol shows no level of the defect's own for more electrons, so such a state isn't ruled out.", "The remaining notes are on the crystal's structure and ground state.", "Learned potentials relaxed some other structures of this formula and put them higher, and DFT didn't calculate them, so one may still be lower."]}, "run_times": {"this_property": ["Our DFT code, r²SCAN DFPT permittivity and Born charges with their ground state (2 atoms, 8×8×8 k-mesh, 8×8×8 k-mesh for the density and further k-points of its own for the field's response): 7 s on 4 vCPUs (Intel Xeon).", "Our DFT code, RPA@r²SCAN dielectric matrix at one q-point with its ground state (2 atoms, 3×3×3 k-mesh, 167 empty bands, 150 eV screening cutoff): 1 s on 4 vCPUs (Intel Xeon).", "Our DFT code, DD-RSH-CAM single point (2 atoms, 7×7×7 k-mesh): 2 s on 16 vCPUs (Intel Xeon).", "Our DFT code, r²SCAN single point (2 atoms, 8×8×8 k-mesh): 4 s on 4 vCPUs (Intel Xeon).", "Our DFT code, HSE06 single point (2 atoms, 7×7×7 k-mesh): 2 s on 16 vCPUs (Intel Xeon).", "Our DFT code, r²SCAN single point with band energies (2 atoms, 10×10×10 k-mesh, bands at 4 k-points): 6 s on 4 vCPUs (Intel Xeon).", "Our DFT code, r²SCAN DFPT Γ-point phonons, permittivity and Born charges with their ground state (2 atoms, 8×8×8 k-mesh, 8×8×8 k-mesh for the density and further k-points of its own for the field's response): 7 s on 4 vCPUs (Intel Xeon).", "pydefect, finite-size charge corrections, 11 runs: 2 to 3 s each on 4 vCPUs (AMD EPYC), summing to 26 s.", "Its runs, timed or not, include those on the perfect crystal, and the semilocal search for the defect's structures."]}}